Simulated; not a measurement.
{"formula": "C6H8Na2O11S2", "space_group": "P-1", "property": "spin–orbit splittings at the band edges", "method": {"name": "r²SCAN with spin–orbit coupling", "program": "dft", "known_error": "In our tests on 11 semiconductors with no atom heavier than tellurium, r²SCAN's split-off energies were typically 5% under the measured ones (in Carrier and Wei, arXiv:cond-mat/0403409), while its gaps are usually too narrow, and its spin splittings have had only one test against measurement (Sakano et al., arXiv:1205.3005)."}, "notes": ["The bands, and so the gap, were made self-consistent with spin–orbit coupling, with no atom moved.", "The crystal has an inversion, which with time reversal keeps every level twofold, so no band's spins are split.", "Coordinates of k are in the reciprocal axes of the conventional cell.", "The remaining notes are on the crystal's structure and ground state.", "The gap in r²SCAN+rVV10 is typically 20 to 30% too narrow, by our tests."], "values": {"r²SCAN_gap_without_the_coupling_eV": 3.52, "r²SCAN_gap_with_the_coupling_eV": 3.52, "valence_top_at": "Γ", "conduction_bottom_at": "zone-boundary point k = (0.5, 0, 0)", "valence_spin_splitting_meV": 0, "valence_spin_splitting_coefficient_α_eV_Å": 0, "conduction_spin_splitting_meV": 0, "conduction_spin_splitting_coefficient_α_eV_Å": 0}, "structure": {"cell": {"a": 6.86, "b": 9.11, "c": 10.368, "alpha": 68.68, "beta": 78.43, "gamma": 68.11}, "sites": [["Na", "2i", 0.0826, 0.2823, 0.2283], ["Na", "2i", 0.2682, 0.5496, 0.328], ["H", "2i", 0.0833, 0.8047, 0.4655], ["H", "2i", 0.2221, 0.0187, 0.5242], ["H", "2i", 0.2025, 0.92, 0.2482], ["H", "2i", 0.2337, 0.1985, 0.4831], ["H", "2i", 0.2438, 0.676, 0.0518], ["H", "2i", 0.2604, 0.3967, 0.9246], ["H", "2i", 0.3279, 0.7421, 0.4644], ["H", "2i", 0.3786, 0.0555, 0.6589], ["C", "2i", 0.231, 0.0301, 0.0441], ["C", "2i", 0.2443, 0.1795, 0.9441], ["C", "2i", 0.2634, 0.8913, 0.0033], ["C", "2i", 0.2874, 0.1894, 0.804], ["C", "2i", 0.3325, 0.0493, 0.7659], ["C", "2i", 0.3202, 0.9014, 0.8634], ["O", "2i", 0.0395, 0.4849, 0.6852], ["O", "2i", 0.1735, 0.1313, 0.459], ["O", "2i", 0.179, 0.0311, 0.1766], ["O", "2i", 0.214, 0.7703, 0.4082], ["O", "2i", 0.2083, 0.3087, 0.9906], ["O", "2i", 0.2502, 0.6294, 0.9045], ["O", "2i", 0.2693, 0.8123, 0.6661], ["O", "2i", 0.2396, 0.752, 0.1014], ["O", "2i", 0.3216, 0.343, 0.5424], ["O", "2i", 0.399, 0.4527, 0.702], ["O", "2i", 0.409, 0.3488, 0.2126], ["S", "2i", 0.2614, 0.3815, 0.6735], ["S", "2i", 0.3637, 0.7359, 0.7997]], "relaxed_in": "r²SCAN+rVV10", "starting_structure": "a measured one from the Crystallography Open Database"}, "ground_state": {"method": "r²SCAN+rVV10", "program": "dft", "energy_above_hull_meV_per_atom": 132, "magnetic_order": "none"}, "notes_on_the_results": {"notes": ["Without the coupling, neither edge is a threefold level that lies clear of the other bands, so no split-off energy is given."]}, "run_times": {"this_property": ["r²SCAN single point, 2 runs (58 atoms): 9 s (18 k-points) and 22 s (80 k-points) on 16 vCPUs (AMD EPYC).", "r²SCAN single point with band energies, 3 runs (58 atoms, 18 k-points): from 12 s (bands at 15 k-points) to 32 s (bands at 104 k-points) on 16 vCPUs (AMD EPYC), summing to 64 s.", "r²SCAN+SOC single point with band energies (58 atoms, 18 k-points, with a search for the band edges over many further k-points): 31 s on 16 vCPUs (AMD EPYC).", "Together these used 34 vCPU-minutes."]}}